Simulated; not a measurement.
{"formula": "Ce3CoAlS7", "space_group": "P6_3", "property": "relaxed structure and formation energy", "method": {"name": "r²SCAN", "program": "dft", "known_error": "On magnetic metals in our tests, it missed measured formation enthalpies by 0.08 eV per atom and volumes by 2% on average."}, "notes": ["A learned potential took the relaxation's first steps, and DFT finished it. No distortion of lower symmetry was looked for, except any that an order of spins or orbitals brings, so the crystal may be unstable against one.", "The hull is built from a list of measured and predicted phases of these elements, in the same method. Most of those were relaxed by a learned potential and then loosely by DFT, which in a few left the potential's cell as it was.", "In our tests the cohesive energies of 22 transition metals missed by 0.4 eV per atom on average, and a compound carries its elements' errors in proportion.", "The states at the Fermi level are averaged over about 0.1 eV.", "A label such as S1 counts that element's sites, in the structure's order.", "Our list of phases has no other structure of this formula, so none was compared.", "r²SCAN leaves the 4f electron of trivalent Ce at the Fermi level, which can make an insulator a metal. A partly filled 4f shell has several states in r²SCAN, and a calculation can end in one that is up to 0.1 eV per atom above the lowest.", "Without a U, r²SCAN can turn an insulating sulfide or selenide with moments into a metal, as r²SCAN did GaV₄S₈ in our tests, though most such metals had no gap in HSE06 either.", "r²SCAN can give a metal moments that are too large, or that the real one lacks, and can choose the wrong order.", "The moment on Ce is the spin alone, without the orbital moment, which opposes the spin and is usually larger."], "caution": "Some of these results are doubtful; see the notes after them.", "structure": {"cell": {"a": 9.958, "c": 6.104}, "sites": [["Ce", "6c", 0.1437, 0.3712, 0], ["Co", "2a", 0, 0, 0.3126], ["Al", "2b", "1/3", "2/3", 0.4259], ["S", "2b", "1/3", "2/3", 0.7898], ["S", "6c", 0.0928, 0.2307, 0.5744], ["S", "6c", 0.0967, 0.5756, 0.2786]], "relaxed_in": "r²SCAN", "before_relaxation": {"source": "a calculated one from the Open Quantum Materials Database", "space_group": "P6_3", "cell": {"a": 10.084, "c": 6.037}, "sites": [["Ce", "6c", 0.1464, 0.3723, 0], ["Co", "2a", 0, 0, 0.2994], ["Al", "2b", "1/3", "2/3", 0.4236], ["S", "2b", "1/3", "2/3", 0.7904], ["S", "6c", 0.0871, 0.2198, 0.5548], ["S", "6c", 0.097, 0.5758, 0.2811]]}}, "values": {"formation_energy_eV_per_atom": -1.88, "energy_above_hull_meV_per_atom": 0, "cohesive_energy_eV_per_atom": 5.29, "band_gap_eV": 0.0, "states_at_fermi_level_per_eV_per_atom": 0.76, "unenhanced_sommerfeld_coefficient_mJ_per_K2_per_mol_of_atoms": 1.78, "density_g_per_cm3": 4.63, "volume_Å3_per_atom": 21.84, "magnetic_order": "ferromagnetic", "kind_of_order_is_decided_in_this_method": false, "net_moment_μB_per_formula_unit": 5.14, "dimensions_of_bonding": 3, "is_polar": true, "nearest_neighbours_Å": {"Al–S": 2.22, "Co–S": 2.47, "Ce–S": 2.82}, "neighbours": {"Ce": "8 S (7 at 2.82 to 3.02 and 1 at 3.71 Å), 1 Co at 3.43 Å and 1 Al at 3.66 Å [1 more S at 4.11 Å]", "Co": "6 S (3 at 2.47 and 3 at 2.56 Å) [CoS₆ octahedron, angles 85 to 93°]", "Al": "4 S (1 at 2.22 and 3 at 2.25 Å) [AlS₄ tetrahedron, angles 105 to 114°]", "S1": "1 Al at 2.22 Å and 3 Ce at 2.88 Å", "S2": "2 Co at 2.47 and 2.56 Å (75° apart) and 4 Ce (3 at 2.82 to 2.89 and 1 at 3.71 Å)", "S3": "1 Al at 2.25 Å and 3 Ce (1 at 2.86, 1 at 2.96 and 1 at 3.02 Å)"}, "shortest_distances_of_other_pairs_Å": {"Co–Co": 3.05}, "lowest_mixture_of_other_formulas": [{"formula": "Ce9Al5S21", "space_group": "R3", "share_of_atoms": 0.583, "formation_energy_eV_per_atom": -2.037, "structure_is_by_analogy": true}, {"formula": "Ce2S3", "space_group": "Pnma", "share_of_atoms": 0.25, "formation_energy_eV_per_atom": -2.422, "structure_is_from": "the Materials Project"}, {"formula": "CoS", "space_group": "F-43m", "share_of_atoms": 0.167, "formation_energy_eV_per_atom": -0.51, "structure_is_from": "our own calculations"}], "energy_above_that_mixture_meV_per_atom": -1}, "notes_on_the_results": {"notes": ["Through its 8 S, Ce shares faces with 2 Ce and 2 Co, edges with 4 Ce and 1 Al, and corners with 6 Ce, 2 Co and 2 Al. Through its 6 S, Co shares faces with 6 Ce and 2 Co, and corners with 6 Ce. Through its 4 S, Al shares edges with 3 Ce, and corners with 6 Ce.", "The formation energy is relative to fcc Ce, ferromagnetic fcc Co (lower in r²SCAN than its usual form), fcc Al and orthorhombic S₈.", "The magnetic order is undecided, since the lowest states are too close to rank with confidence."]}, "run_times": {"relaxation_and_ground_state": ["The learned potential PET-OMat, first guess at the structure, which DFT may not use (24 atoms): 8 s on 4 vCPUs (Intel Xeon).", "r²SCAN single point (24 atoms, 36 k-points, spin-polarised): 12 min on 4 vCPUs (AMD EPYC).", "r²SCAN single point, 39 runs: from 34 s (24 atoms, 112 k-points, light settings) to 70 min (24 atoms, 112 k-points, spin-polarised, light settings) on 16 vCPUs (AMD EPYC), summing to 21 h.", "r²SCAN single point, 6 runs (spin-polarised): from 30 min (24 atoms, 112 k-points, light settings) to 3.0 h (24 atoms, 288 k-points) on 32 vCPUs, summing to 10 h.", "r²SCAN relaxation, with its SCF unconverged, 4 runs (spin-polarised): from 4.8 min (24 atoms, 112 k-points) to 21 min (48 atoms, 100 k-points) on 16 vCPUs (AMD EPYC), summing to 47 min.", "r²SCAN relaxation (24 atoms, 112 k-points, spin-polarised, 9 steps): 35 min on 16 vCPUs (AMD EPYC).", "r²SCAN relaxation, 3 runs (48 atoms, spin-polarised): from 76 min (36 k-points, 8 steps) to 4.3 h (100 k-points, 10 steps) on 32 vCPUs (AMD EPYC), summing to 7.5 h.", "r²SCAN single point, with its SCF unconverged, 12 runs (spin-polarised): from 2.9 min (24 atoms, 45 k-points, light settings) to 2.3 h (48 atoms, 144 k-points) on 16 vCPUs, summing to 10 h.", "r²SCAN single point, with its SCF unconverged (48 atoms, 144 k-points, spin-polarised): 4.3 h on 32 vCPUs (AMD EPYC).", "r²SCAN single point with band energies, 2 runs (24 atoms, 288 k-points, spin-polarised): 20 min (bands at 49 k-points) and 24 min (bands at 86 k-points) on 16 vCPUs (AMD EPYC).", "Together these used 1237 vCPU-hours."]}}